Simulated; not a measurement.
{"formula": "AlSb2Te2BrCl4", "space_group": "C2/c", "property": "band gap under pressure", "method": {"name": "r²SCAN+rVV10, from cells of slightly less and more volume with the shape and atoms relaxed, at 0 K", "program": "dft", "known_error": "In our tests of r²SCAN on nine mostly stiff crystals without moments, the gap's dE/d ln V was on average 1.0 eV from the measured one and its dE/dP 7 meV per GPa, though a soft crystal's error per GPa can be many times that."}, "notes": ["Its molecules, chains or layers are only weakly bound to one another, so the modulus, and any slope per GPa, is rough.", "The slopes leave out spin–orbit coupling, which can change them.", "The remaining notes are on the crystal's structure and ground state.", "With spin–orbit coupling a gap in r²SCAN+rVV10 is usually too narrow, so it needn't be nearer the real one than the gap without."], "caution": "Some of these results are doubtful; see the notes after them.", "values": {"gap_slope_with_pressure_meV_per_GPa": 19.7, "gap_slope_with_log_volume_eV": -0.45, "least_direct_gap_slope_with_log_volume_eV": -0.44, "hydrostatic_bulk_modulus_GPa": 22.7}, "structure": {"cell": {"a": 21.195, "b": 8.326, "c": 13.257, "beta": 98.77}, "sites": [["Al", "8f", 0.232, 0.1246, 0.1726], ["Sb", "8f", 0.0602, 0.3725, 0.1095], ["Sb", "8f", 0.0649, 0.1222, 0.6089], ["Te", "8f", 0.0714, 0.1266, 0.957], ["Te", "8f", 0.0768, 0.3764, 0.462], ["Br", "4e", 0, 0.1249, 0.25], ["Br", "4e", 0, 0.6248, 0.25], ["Cl", "8f", 0.1675, 0.3698, 0.7759], ["Cl", "8f", 0.1714, 0.1178, 0.2872], ["Cl", "8f", 0.2051, 0.3417, 0.0863], ["Cl", "8f", 0.211, 0.0861, 0.5784]], "relaxed_in": "r²SCAN+rVV10", "starting_structure": "a measured one from the Crystallography Open Database"}, "ground_state": {"method": "r²SCAN+rVV10", "program": "dft", "energy_above_hull_meV_per_atom": 0, "band_gap_eV": 0.82, "band_gap_with_spin_orbit_eV": 0.65, "magnetic_order": "none"}, "notes_on_the_results": {"notes": ["With 2% less and more volume (steps of 0.02 in ln V), and the shape and atoms relaxed, the pressure changes by +0.48 and −0.42 GPa, which is a bulk modulus of 22.7 GPa. Each 1% of volume changes a by 0.40%, b by 0.19% and c by 0.43%, and the angles too.", "The r²SCAN+rVV10 gap changes by +9 meV when squeezed and by −9 meV when stretched, so dE/d ln V is −0.45 eV and dE/dP is 19.7 meV per GPa.", "The gap stays direct, so the least direct gap has nearly the same slope.", "A slope of under 1 eV in the volume is within the method's error, so even its sign is unsure.", "The remaining notes are on the crystal's structure and ground state.", "The ground state's band edges weren't searched for again with spin–orbit coupling, so its gap with that may be too wide.", "At its size, the gap in r²SCAN+rVV10 is typically 20 to 40% too narrow, by our tests, and can be under half the real one."]}, "run_times": {"this_property": ["r²SCAN+rVV10 relaxation in a fixed cell, 7 runs (40 atoms, 36 k-points): from 20 s (1 step) to 2.0 min (5 steps) on 16 vCPUs (Intel Xeon), summing to 7.7 min.", "r²SCAN+rVV10 single point with band energies, 3 runs (40 atoms, 24 k-points, bands at 17 k-points): 28 to 40 s each on 16 vCPUs (Intel Xeon), summing to 1.7 min.", "Together these used 2.5 vCPU-hours."]}}